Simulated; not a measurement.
{"formula": "La2Rh4AuGe3", "space_group": "P-4m2", "property": "orbital make-up of the electronic states", "method": {"name": "r²SCAN, with Löwdin's projections of the states", "program": "our DFT code", "known_error": "In our tests on 61 crystals, our DFT code and VASP agreed within 0.05 eV on a centre and 1 point on a share nine times in ten, but another choice of orbitals often changes a share by 10 to 60% of itself, and typically moves a centre by 0.1 eV, or by 0.3 for an early metal's d and 0.7 for a metal's p."}, "notes": ["Our DFT code projects the states on free atoms' orbitals, made orthogonal by Löwdin's method, and our own script averages over energy, so counts and shares are approximate.", "A shell's centre is the mean energy of the middle 80% of its filled states, over all its element's atoms, and its marks are the means around their 10% and 90% points. Its count includes its share of the bonds, so a formally empty shell has one too.", "Energies are from the Fermi level, and states are counted down to −12 eV, or −17 for La 5d, Ge 4s and Ge 4p. A shell may have gaps between its marks, so its centre is a mean and needn't be a level. Weight in a distant band can pull a mark far out, and the centre too.", "Densities of states are of both spins, and are converged to about 5%, except beside narrow peaks and in dips. Those at the Fermi level are averaged over about 0.1 eV, so beside a steep edge they take in its tail.", "The rest of the states lies in shells that aren't named, such as most elements' outer s, or in no orbital, as between the atoms. Most metals' empty p shells aren't projected on, so their neighbours' counts and shares take in part of that weight.", "The d shell of La is wide enough to take in part of the neighbours' states, so its weight in the filled states and at the Fermi level can be too high.", "The f shell of La is empty in the free atom, so its count is mixed in from other states, and its weight in the filled states and at the Fermi level depends much on the projection.", "These states are calculated without spin–orbit coupling, which would split Au 5d."], "structure": {"cell": {"a": 4.243, "c": 10.559}, "sites": [["La", "2g", 0, 0.5, 0.2558], ["Rh", "1a", 0, 0, 0], ["Rh", "1b", 0.5, 0.5, 0], ["Rh", "2g", 0, 0.5, 0.6507], ["Au", "1c", 0.5, 0.5, 0.5], ["Ge", "1d", 0, 0, 0.5], ["Ge", "2g", 0, 0.5, 0.8794]], "relaxed_in": "r²SCAN", "starting_structure": "a calculated one from the Alexandria database"}, "values": {"filled_shells": {"La 5d": {"electrons_per_atom": 2.0, "centre_eV": -2.78, "lower_mark_eV": -7.3, "upper_mark_eV": -0.4}, "La 4f": {"electrons_per_atom": 0.2, "centre_eV": -1.9, "lower_mark_eV": -4.8, "upper_mark_eV": -0.3}, "Rh 4d": {"electrons_per_atom": 8.4, "centre_eV": -2.61, "lower_mark_eV": -4.7, "upper_mark_eV": -1.2}, "Au 5d": {"electrons_per_atom": 9.6, "centre_eV": -4.93, "lower_mark_eV": -5.7, "upper_mark_eV": -2.2}, "Ge 4s": {"electrons_per_atom": 1.4, "centre_eV": -9.18, "lower_mark_eV": -10.0, "upper_mark_eV": -4.4}, "Ge 4p": {"electrons_per_atom": 2.7, "centre_eV": -3.49, "lower_mark_eV": -5.5, "upper_mark_eV": -0.8}}, "states_at_the_fermi_level_per_eV_per_atom": 0.49, "mean_states_per_eV_per_atom_in_ranges_from_the_fermi_level": {"−1.5 to 0 eV": 0.63, "−0.3 to 0 eV": 0.46, "0 to 0.3 eV": 0.55, "0 to 1.5 eV": 0.6}, "shares_at_the_fermi_level_percent": {"Rh 4d": 37, "Ge 4p": 23, "La 5d": 21, "Ge 4s": 3, "La 4f": 3, "Au 5d": 3, "the rest": 9}, "states_at_the_fermi_level_per_eV_per_atom_of_its_element": {"La 5d": 0.52, "La 4f": 0.08, "Rh 4d": 0.46, "Au 5d": 0.14, "Ge 4s": 0.054, "Ge 4p": 0.39}}, "ground_state": {"method": "r²SCAN", "program": "our DFT code", "energy_above_hull_meV_per_atom": 87, "magnetic_order": "none"}, "notes_on_the_results": {"notes": ["Within 1.5 eV of the Fermi level the density of states, per eV and atom and averaged over about 0.1 eV, is highest (1.15) at the lower end of that range. Within 1.5 eV of the Fermi level it is lowest (0.38) at the upper end of that range."]}, "run_times": {"this_property": ["Our DFT code, r²SCAN single point with density of states (10 atoms, 324 k-points, 1,792-point k-mesh for the density of states): 29 s on 16 vCPUs (AMD EPYC)."]}}